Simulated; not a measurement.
{"formula": "C4H6F4Li2N2O11S4", "space_group": "P-1", "property": "core-level binding energy in X-ray photoemission", "of": {"line": "O 1s"}, "method": {"name": "HSE06 without the valence electrons' spin–orbit coupling, with a core electron taken out of one atom in a supercell of 132 atoms, and the valence electrons relaxed (ΔSCF)", "program": "dft", "known_error": "In our tests without moments, this calculation in HSE06 missed 25 measured lines of B to Ti by 0.45 eV on average, mostly on the low side."}, "notes": ["The hole leaves the supercell charged. The DFT code adds 0.79 eV for its periodic images, with the electrons' permittivity of 2.1 to 2.4 that it gives in r²SCAN.", "Counted from the valence band's top, an energy tells as much of that top as of the atom's charge, and a spectrum that is counted from the Fermi level would lie higher.", "The sites of O are numbered as the structure lists them, and a value without a site is the mean over its atoms.", "The energies are the calculation's own, with no measured line to set their scale. In the supercell, the DFT code's search for a lower state of the electrons was off. Satellites, vibrations and surfaces are left out.", "The remaining notes are on the crystal's structure and ground state.", "The gap in r²SCAN+rVV10 is typically 20 to 30% too narrow, by our tests."], "caution": "The crystal's structure or ground state is in some doubt; see the notes after the results.", "structure": {"cell": {"a": 7.267, "b": 9.204, "c": 12.681, "alpha": 77.43, "beta": 77.21, "gamma": 73.43}, "sites": [["Li", "2i", 0.0227, 0.5022, 0.3267], ["Li", "2i", 0.3714, 0.4198, 0.8151], ["C", "2i", 0.0577, 0.8658, 0.6526], ["C", "2i", 0.1735, 0.7224, 0.7085], ["C", "2i", 0.3379, 0.729, 0.7642], ["C", "2i", 0.4852, 0.1226, 0.1934], ["N", "2i", 0.14, 0.7555, 0.0115], ["N", "2i", 0.5022, 0.3201, 0.484], ["H", "2i", 0.0175, 0.0599, 0.2865], ["H", "2i", 0.0461, 0.1583, 0.3868], ["H", "2i", 0.154, 0.9279, 0.5934], ["H", "2i", 0.3463, 0.1868, 0.2328], ["H", "2i", 0.488, 0.8284, 0.893], ["H", "2i", 0.4917, 0.0012, 0.2049], ["S", "2i", 0.0739, 0.2484, 0.9906], ["S", "2i", 0.2254, 0.7234, 0.1192], ["S", "2i", 0.291, 0.2979, 0.5021], ["S", "2i", 0.3822, 0.7103, 0.4184], ["O", "2i", 0.0964, 0.2311, 0.1016], ["O", "2i", 0.1641, 0.6092, 0.2051], ["O", "2i", 0.1505, 0.5943, 0.7162], ["O", "2i", 0.1637, 0.3404, 0.5997], ["O", "2i", 0.1457, 0.365, 0.911], ["O", "2i", 0.2076, 0.6607, 0.4588], ["O", "2i", 0.2213, 0.3484, 0.3999], ["O", "2i", 0.3608, 0.8679, 0.754], ["O", "2i", 0.4292, 0.7163, 0.0908], ["O", "2i", 0.4332, 0.6126, 0.8117], ["O", "2i", 0.5031, 0.3257, 0.6841], ["F", "2i", 0.1328, 0.8783, 0.1678], ["F", "2i", 0.201, 0.0932, 0.9505], ["F", "2i", 0.3251, 0.1175, 0.5207], ["F", "2i", 0.3135, 0.8926, 0.3957]], "relaxed_in": "r²SCAN+rVV10", "starting_structure": "a measured one from the Crystallography Open Database"}, "values": {"binding_energy_from_the_valence_band_top_eV": 528.93, "binding_energy_from_the_valence_band_top_by_site_eV": {"O1": 528.58, "O2": 528.83, "O3": 528.86, "O4": 529.07, "O5": 528.75, "O6": 528.82, "O7": 529.13, "O8": 530.0, "O9": 528.81, "O10": 528.41, "O11": 528.98}, "counted_from": "the valence band's top"}, "ground_state": {"method": "r²SCAN+rVV10", "program": "dft", "energy_above_hull_meV_per_atom": 274, "magnetic_order": "none"}, "notes_on_the_results": {"notes": ["The same calculation in plain r²SCAN gives a mean of 530.46 eV. Part of that difference is the core's own, and alike in all of the element's crystals.", "The remaining notes are on the crystal's structure and ground state.", "The crystal's relaxation moved far from the starting structure.", "Its volume ends 7% smaller than in the measured structure from which it began. The calculation leaves out thermal and zero-point expansion."]}, "run_times": {"this_property": ["HSE06 single point (66 atoms, 8 k-points): 65 s on 16 vCPUs (Intel Xeon).", "r²SCAN DFPT permittivity and Born charges with their ground state (66 atoms, 18 k-points, further k-points of its own for the field's response): 1.7 min on 16 vCPUs (Intel Xeon).", "pydefect, image-charge correction: 1 s on 4 vCPUs (AMD EPYC).", "HSE06 ΔSCF core-level binding energy from a ground state and a spin-polarised core-hole run, 11 runs (132 atoms, 4 k-points): 23 to 41 min each on 32 vCPUs, summing to 5.7 h.", "r²SCAN+rVV10 single point (66 atoms, 8 k-points): 9 s on 16 vCPUs (Intel Xeon).", "r²SCAN single point (66 atoms, 8 k-points): 8 s on 16 vCPUs (Intel Xeon).", "r²SCAN ΔSCF core-level binding energy from a ground state and a spin-polarised core-hole run, 11 runs (132 atoms, 4 k-points): 1.9 to 5.4 min each on 16 vCPUs (Intel Xeon), summing to 33 min.", "Together these used 192 vCPU-hours."]}}